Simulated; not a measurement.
{"formula": "La3Pd5", "space_group": "Cmcm", "property": "Bader charges", "method": {"name": "r²SCAN, with Bader's analysis of the density", "program": "our DFT code", "known_error": "In our tests on over 100 crystals, our DFT code's and VASP's mean charges of an element differed by 0.01 e in the median, and by about 0.3 e at most, in perchlorates, where our DFT code's match a calculation with all the electrons."}, "notes": ["Sites are numbered by element in the order of the structure's list, and are given only where an element's atoms differ by 0.05 e or more.", "A Bader charge is not an oxidation state: in a salt it's usually smaller, and in an alloy it also counts how the atoms share the space.", "Our own script averages the atoms' charges, and gives any maximum of the density on a bond between two like atoms of a non-metal or metalloid to those atoms.", "Electrons between the atoms, as in an electride, count as an atom's unless the density has a maximum there."], "caution": "The crystal's structure or ground state is in some doubt; see the notes after the results.", "values": {"mean_charges_e": {"La": 1.47, "Pd": -0.88}, "charges_of_unlike_sites_e": {"Pd1": -0.73, "Pd2": -0.96, "Pd3": -0.89}, "mean_basin_volumes_Å3": {"La": 21.3, "Pd": 22.6}}, "structure": {"cell": {"a": 9.429, "b": 7.399, "c": 10.145}, "sites": [["La", "4c", 0, 0.1331, 0.25], ["La", "8e", 0.3005, 0, 0], ["Pd", "4c", 0, 0.5428, 0.25], ["Pd", "8f", 0, 0.1782, 0.5549], ["Pd", "8g", 0.2204, 0.7906, 0.25]], "relaxed_in": "r²SCAN", "starting_structure": "a calculated one from the Alexandria database"}, "ground_state": {"method": "r²SCAN", "program": "our DFT code", "energy_above_hull_meV_per_atom": 40, "magnetic_order": "none"}, "notes_on_the_results": {"notes": ["The remaining notes are on the crystal's structure and ground state.", "The crystal lies 40 meV per atom above another structure of this formula, one built by analogy with a form of La₃Ge₅, in space group Fdd2."]}, "run_times": {"this_property": ["Our DFT code, r²SCAN single point with Bader charges (16 atoms, 288 k-points): 14 s on 16 vCPUs (AMD EPYC)."]}}